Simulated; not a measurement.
{"formula": "SrPd2S4", "space_group": "P2_1/m", "property": "spin–orbit splittings at the band edges", "method": {"name": "r²SCAN with spin–orbit coupling", "program": "dft", "known_error": "In our tests on 11 semiconductors with no atom heavier than tellurium, r²SCAN's split-off energies were typically 5% under the measured ones (in Carrier and Wei, arXiv:cond-mat/0403409), while its gaps are usually too narrow, and its spin splittings have had only one test against measurement (Sakano et al., arXiv:1205.3005)."}, "notes": ["The bands, and so the gap, were made self-consistent with spin–orbit coupling, with no atom moved.", "The crystal has an inversion, which with time reversal keeps every level twofold, so no band's spins are split.", "Coordinates of k are in the reciprocal axes of the conventional cell."], "values": {"r²SCAN_gap_without_the_coupling_eV": 1.03, "r²SCAN_gap_with_the_coupling_eV": 1.03, "valence_top_at": "near k = (0.28, 0.28, 0.14)", "conduction_bottom_at": "zone-boundary point k = (0.5, 0, −0.5)", "valence_spin_splitting_meV": 0, "valence_spin_splitting_coefficient_α_eV_Å": 0, "conduction_spin_splitting_meV": 0, "conduction_spin_splitting_coefficient_α_eV_Å": 0}, "structure": {"cell": {"a": 6.554, "b": 6.784, "c": 7.04, "beta": 108.08}, "sites": [["Sr", "2e", 0.3024, 0.25, 0.5035], ["Pd", "2a", 0, 0, 0], ["Pd", "2e", 0.522, 0.25, 0.0105], ["S", "2e", 0.0361, 0.25, 0.7827], ["S", "2e", 0.8091, 0.25, 0.4994], ["S", "4f", 0.3701, 0.0083, 0.1585]], "relaxed_in": "r²SCAN", "starting_structure": "a calculated one from the Open Quantum Materials Database"}, "ground_state": {"method": "r²SCAN", "program": "dft", "energy_above_hull_meV_per_atom": 38, "magnetic_order": "none"}, "notes_on_the_results": {"notes": ["Without the coupling, neither edge is a threefold level that lies clear of the other bands, so no split-off energy is given.", "The remaining notes are on the crystal's structure and ground state.", "At its size, the gap in r²SCAN is typically 20 to 40% too narrow, by our tests, and can be under half the real one."]}, "run_times": {"this_property": ["r²SCAN+SOC single point with band energies (14 atoms, 36 k-points, with a search for the band edges over many further k-points): 15 s on 16 vCPUs (AMD EPYC)."]}}